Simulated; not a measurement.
{"formula": "Ba2LaMoO6", "space_group": "C2/m", "property": "altermagnetism and spin splitting", "method": {"name": "r²SCAN+U (U = 2.7 eV on Mo)", "program": "dft", "known_error": "Its classing of a given order agreed with a second analysis for all 137 antiferromagnets in our tests, so it is as sure as the calculated order and structure."}, "notes": ["In the calculated order, spins are opposed in half of the Mo–Mo pairs at 6.05 Å and in 2/3 at 6.10 Å. The real crystal's pattern can be another.", "The remaining notes are on the crystal's structure and ground state.", "The gap in r²SCAN+U may be too narrow, but a U on Mo or W can also open a gap in a crystal that is really a metal.", "r²SCAN+U can choose the wrong magnetic order, or give one to a crystal that really has none.", "A U can give moments to a compound with one d electron that really has none, as it does the metal SrVO₃, and VO₂, whose ions really pair."], "structure": {"cell": {"a": 10.435, "b": 6.107, "c": 6.168, "beta": 125.54}, "sites": [["Ba", "4i", 0.2471, 0, 0.7376], ["La", "2a", 0, 0, 0], ["Mo", "2d", 0, 0.5, 0.5], ["O", "4i", 0.2807, 0, 0.2126], ["O", "8j", 0.0385, 0.2666, 0.3105]], "relaxed_in": "r²SCAN+U (U = 2.7 eV on Mo)", "starting_structure": "a calculated one, made by putting other elements into a structure from the Materials Project or the Crystallography Open Database and relaxing it with the learned potential PET-OMat"}, "values": {"is_altermagnet": false, "largest_spin_moment_within_a_sphere_μB": 0.52}, "ground_state": {"method": "r²SCAN+U", "program": "dft", "energy_above_hull_meV_per_atom": 16, "magnetic_order": "antiferromagnetic"}, "notes_on_the_results": {"notes": ["It isn't an altermagnet, since a translation takes one spin's atoms to the other's, which makes the two spins' bands the same at every k-point. None of the orders that were searched is one."]}}